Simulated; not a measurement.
{"formula": "ZrPd2Zn3", "space_group": "P6/mmm", "property": "relaxed structure and formation energy", "method": {"name": "r²SCAN", "program": "dft", "known_error": "On alloys and other crystals with few anions or none in our tests, it missed measured formation enthalpies by 0.05 eV per atom and volumes by 1.5% on average. Its competing phases and elements may have used any of our builds. Put on one zero, their energies agreed within 0.13 meV per atom in nine of ten, but about one magnetic run in fifty ended in another state."}, "notes": ["A learned potential took the relaxation's first steps, and DFT finished it. No distortion of lower symmetry was looked for, except any that an order of spins or orbitals brings, so the crystal may be unstable against one.", "The hull is built from a list of measured and predicted phases of these elements, in the same method. Most of those were relaxed by a learned potential and then loosely by DFT, which in a few left the potential's cell as it was.", "In our tests the cohesive energies of 22 transition metals missed by 0.4 eV per atom on average, and a compound carries its elements' errors in proportion.", "The states at the Fermi level are averaged over about 0.1 eV.", "The formation energy is relative to ω-Zr (lower in r²SCAN than its usual form), fcc Pd (ferromagnetic in r²SCAN, unlike the real metal; the moments lower that metal by about 10 meV per Pd atom) and hcp Zn.", "Our list of phases has no other structure of this formula, so none was compared."], "structure": {"cell": {"a": 5.043, "c": 4.32}, "sites": [["Zr", "1a", 0, 0, 0], ["Pd", "2c", "1/3", "2/3", 0], ["Zn", "3g", 0.5, 0, 0.5]], "relaxed_in": "r²SCAN", "before_relaxation": {"source": "a calculated one from the Alexandria database", "space_group": "P6/mmm", "cell": {"a": 5.097, "c": 4.369}, "sites": [["Zr", "1a", 0, 0, 0], ["Pd", "2c", "1/3", "2/3", 0], ["Zn", "3g", 0.5, 0, 0.5]]}}, "values": {"formation_energy_eV_per_atom": -0.528, "energy_above_hull_meV_per_atom": 17, "cohesive_energy_eV_per_atom": 3.58, "band_gap_eV": 0.0, "states_at_fermi_level_per_eV_per_atom": 0.6, "unenhanced_sommerfeld_coefficient_mJ_per_K2_per_mol_of_atoms": 1.42, "density_g_per_cm3": 8.73, "volume_Å3_per_atom": 15.86, "magnetic_order": "none", "dimensions_of_bonding": 3, "is_polar": false, "nearest_neighbours_Å": {"Zn–Zn": 2.52, "Pd–Zn": 2.6, "Zr–Pd": 2.91}, "neighbours": {"Zr": "6 Pd at 2.91 Å and 12 Zn at 3.32 Å", "Pd": "6 Zn at 2.60 Å, 3 Zr at 2.91 Å and 3 Pd at 2.91 Å", "Zn": "4 Zn at 2.52 Å, 4 Pd at 2.60 Å and 4 Zr at 3.32 Å [distorted icosahedron]"}, "lowest_mixture_of_other_formulas": [{"formula": "PdZn", "space_group": "P4/mmm", "share_of_atoms": 0.444, "formation_energy_eV_per_atom": -0.596, "structure_is_from": "the Materials Project"}, {"formula": "ZrZn2", "space_group": "Fd-3m", "share_of_atoms": 0.333, "formation_energy_eV_per_atom": -0.374, "structure_is_from": "the Materials Project"}, {"formula": "ZrPd2Zn", "space_group": "Pmmn", "share_of_atoms": 0.222, "formation_energy_eV_per_atom": -0.7, "structure_is_from": "OQMD"}], "energy_above_that_mixture_meV_per_atom": 17}, "notes_on_the_results": {"notes": ["No lower state came from starting with parallel or opposed spins."]}, "run_times": {"relaxation_and_ground_state": ["The learned potential PET-MAD, first guess at the structure, which DFT may not use (6 atoms): 15 s on 4 vCPUs (AMD EPYC).", "r²SCAN single point, 10 runs: from 6 s (6 atoms, 384 k-points, light settings) to 30 s (12 atoms, 192 k-points, spin-polarised, light settings) on 4 vCPUs (AMD EPYC), summing to 2.5 min.", "r²SCAN relaxation (6 atoms, 576 k-points, 5 steps): 13 s on 4 vCPUs (AMD EPYC).", "r²SCAN relaxation (6 atoms, 1,200 k-points, 4 steps): 9 s on 16 vCPUs (AMD EPYC).", "r²SCAN single point with band energies (6 atoms, 576 k-points, bands at 192 k-points): 11 s on 4 vCPUs (AMD EPYC).", "Together these used 15 vCPU-minutes."]}}